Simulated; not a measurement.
{"formula": "AlN", "space_group": "P6_3mc", "property": "the optical frequencies, with the atoms that move in each", "method": {"name": "lattice dynamics at Γ, starting from the crystal as relaxed in rev-vdW-DF2", "program": "VASP 6.6.1", "run_in": "rev-vdW-DF2", "as_run": ["VASP calculated the vibrations at Γ from displacements in rev-vdW-DF2, for the relaxed crystal."], "in_general": "The harmonic frequencies at the zone centre of the primitive cell are calculated in the ground state's own method and magnetic order, for a metal or an insulator. They leave out the longitudinal shift, anharmonicity and the rest of the zone, so they can't show that a crystal is stable. Against 15 or more crystals' measurements, r²SCAN's and HSE06's highest frequency was typically 2 or 3% off, more if soft. Our DFT code gives the force constants, or VASP the forces on displaced atoms, from which our own scripts take them. The scripts impose the crystal's symmetry and the acoustic sum rule, and find the modes."}, "notes": ["VASP calculated the vibrations at Γ from displacements in rev-vdW-DF2, for the relaxed crystal."], "structure": {"cell": {"a": 3.121, "c": 5.006}, "sites": [["Al", "2b", "1/3", "2/3", 0], ["N", "2b", "1/3", "2/3", 0.3814]], "relaxed_in": "rev-vdW-DF2", "starting_structure": "a measured one from the Crystallography Open Database"}, "values": {"lowest_optical_vibration_at_Γ_in_cm⁻¹": 237, "highest_vibration_at_Γ_without_the_longitudinal_shift_in_cm⁻¹": 715}, "notes_on_the_results": {"notes": ["Optical vibrations at Γ in cm⁻¹, each with the element that has the largest share of its kinetic energy: 237 (×2, 71% Al), 544 (100% Al), 607 (66% N), 649 (×2, 71% N), 661 (×2, 66% N), 715 (100% N). In a polar crystal these are the transverse frequencies.", "Each element's frequency in cm⁻¹, if one of its atoms moved in every primitive cell, all in step, with the other atoms held, as a root mean square over sites and directions: Al 417 and N 572. That leaves out the forces between an atom and its own copies, the nearest 3.1 Å away, so an atom that moved alone could be far faster. The root mean square of all the frequencies at Γ, with the three acoustic ones as zero, is 500 cm⁻¹."]}, "run_times": {"this_calculation": ["VASP, rev-vdW-DF2 forces in one displaced cell for Γ phonons, 4 runs (4 atoms, 320 k-points): 19 to 28 s each on 16 vCPUs, summing to 92 s."]}}